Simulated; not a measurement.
{"formula": "BiZrSbO6", "space_group": "P-31c", "property": "refractive index and optical absorption", "method": {"name": "r²SCAN by independent particles, moved to HSE06's gap, without excitons, local fields, phonons or spin–orbit coupling", "program": "dft", "known_error": "In our tests on 54 crystals with direct gaps over 1.2 eV, it missed the refractive index measured below the gap by 3% on average, while Abbe numbers were about a quarter too high, and absorption near the edge was often only half the measured."}, "notes": ["If p, d or f levels of Bi and Sb form a band edge, spin–orbit coupling mixes them, which can brighten a weak or forbidden transition, though not one that parity forbids, and can shrink the spread between polarisations.", "The onsets share the error of HSE06's gap. In our tests on 56 compounds of Tl, Pb or Bi, HSE06 without spin–orbit coupling missed the measured gap by 0.5 eV on average, and was usually too wide.", "The remaining notes are on the crystal's structure and ground state.", "With spin–orbit coupling a gap in r²SCAN is usually too narrow, so it needn't be nearer the real one than the gap without."], "caution": "Some of these results are doubtful; see the notes after them.", "structure": {"cell": {"a": 5.432, "c": 9.808}, "sites": [["Bi", "2b", 0, 0, 0], ["Zr", "2c", "1/3", "2/3", 0.25], ["Sb", "2d", "2/3", "1/3", 0.25], ["O", "12i", 0.0157, 0.3717, 0.6389]], "relaxed_in": "r²SCAN", "starting_structure": "a calculated one from the Alexandria database"}, "values": {"refractive_index_at_long_wavelengths": 2.13, "electronic_permittivity": 4.53, "refractive_index_at_589_nm": 2.19, "refractive_index_at_589_nm_by_polarisation": {"across c": 2.21, "along c": 2.15}, "birefringence_at_long_wavelengths": 0.064, "birefringence_at_589_nm": 0.063, "abbe_number": 25, "onset_of_direct_absorption_at_1_per_μm_eV": 3.88, "onset_above_band_gap_eV": 0.46, "onset_of_direct_absorption_at_10_per_μm_eV": 4.78, "direct_absorption_at_589_nm_per_μm": 0, "efficiency_of_an_ideal_solar_cell_0.5_μm_thick_by_direct_absorption_percent": 0.7}, "ground_state": {"method": "r²SCAN", "program": "dft", "energy_above_hull_meV_per_atom": 89, "magnetic_order": "none"}, "notes_on_the_results": {"notes": ["Every transition is moved up by 0.78 eV, which makes the least direct gap 3.42 eV, as in HSE06. That is also its band gap.", "The transition across r²SCAN's least direct gap, at Γ, is weak: its Kane energy 2|p|²/m is 0.75 eV, as a mean over polarisations (0.00 across c and 2.3 along c). The first transition at that point whose mean Kane energy is 1 eV or more lies 1.74 eV higher.", "Direct absorption that is under 1 per μm, but can still matter in a thick piece, begins at the least direct gap of 3.42 eV.", "Some polarisation reaches 1 per μm at 3.46 eV, and at 4.41 eV all of them do, a spread of 0.94 eV. By axis, it is first reached at 4.41 eV across c and 3.46 eV along c.", "Up to 10 eV, the mean ε₂, smoothed, has peaks of 6.9 at 6.1 eV and 6.6 at 7.1 eV.", "Spin–orbit coupling, which is left out, narrows the least direct gap by 0.33 eV, and may move the onsets by as much. A solar cell's efficiency could be far from this one.", "The remaining notes are on the crystal's structure and ground state.", "Without spin–orbit coupling, a wide gap in r²SCAN of an oxide of Bi is typically within about 10% of the measured edge of absorption."]}, "run_times": {"this_property": ["HSE06 single point with band energies (18 atoms, 48 k-points, bands at 2 k-points): 32 s on 16 vCPUs (AMD EPYC).", "r²SCAN single point with independent-particle optics, 2 runs (18 atoms, 75 k-points): 13 s (1 k-point for the optics, 39 empty bands) and 8.6 min (64 empty bands) on 4 vCPUs (AMD EPYC).", "Together these used 44 vCPU-minutes."]}}